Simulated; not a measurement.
{"film": "amorphous In–W–Zn oxide (In:W:Zn = 3:1:2)", "defect": "one added H", "series": "Added H atoms in amorphous In–W–Zn oxide (In:W:Zn = 3:1:2), from site to site", "method": "Plane-wave PAW DFT in our DFT code, at the one k-point (¼, ¼, ¼) and at the film's own fixed lattice. r²SCAN found the structures, with the middle of a smooth cutoff at 330 eV in the searches and then at 540 eV. HSE06, DD-PBE0 and HISS are single points at those structures, at 510 eV. DD-PBE0 has 1/ε∞ = 0.254 of exact exchange, by the film's calculated ε∞, and HISS is a double range-separated hybrid. An even number of electrons was relaxed without spin, and then tested for a lower magnetic state in r²SCAN, but in the hybrids' single points only at saddles with a narrow gap, and where W has about a fifth or more of r²SCAN's highest filled level. \"HSE06, relaxed\" is no single point, but has each structure converged again in HSE06. At each charge DFT relaxed starting structures about the site, and for a full shell that stayed there a learned potential proposed more. The lowest form at the site was taken, which needn't be the lowest in the cell. Where hops were searched, it then settled, step by step, into any lower minimum that it reaches with its electrons kept, either over less than 0.2 eV or, if that minimum is no hop away, by a way no higher than its lowest hop. Values are for the settled form unless they say otherwise. No search was made for single electrons on one or two W ions, which r²SCAN may not hold. H was searched throughout one sphere, of radius 3.5 Å about an O, so its forms lie at different places. At +1 it's a hydroxyl. At −1 it was searched as H⁻ on metal, and separately as a hydroxyl beside two electrons that metals trap within 4.2 Å of the H, and a level takes the lower of those in each method unless it says otherwise. That second search mostly began by drawing two metals together as the O between them made way, or by making room for a lone pair on any Sn, Sb or Ge. It had no learned potential, hops or settling, so how fast its form arises is unknown, and charge 0 wasn't started from it. A hop moves an O or H by over 1.5 Å to another site, or changes what an H is bonded to. It keeps any trapped electrons at every minimum and saddle on its way, and in r²SCAN has a barrier back of at least 0.15 eV. Its barrier is r²SCAN's highest saddle over the start, with no zero-point energy or correction for images. Where it has several, those within 0.1 eV of that one were tested too, and some lower ones, as where its prefactor is large. Its rate adds the waiting time over any of them that lengthens the wait by a quarter or more in some method. An untested one may still be the slowest. A rate is along that one way, and counts no time in any minimum but the start. A hop's end may fall further. A single hop may be undone, so these aren't the activation energies of diffusion. Climbing-image nudged elastic bands (NEBs) ran towards the likeliest neighbouring minima. A saddle was sought at each hump, and any that converged was relaxed down both sides, until saddles, or NEBs with no hump, joined the two ends, or a few rounds had run. The lowest hops found are given, with each sort of end in turn. Rates are from harmonic transition-state theory with quantum modes and no thermal expansion, times Skodje and Truhlar's tunnelling factor for a parabolic barrier. A prefactor is one saddle's rate divided by exp(−barrier/kT), so it includes the zero-point energy, which the barrier leaves out. Every method's rate has r²SCAN's prefactor, in which any other mode within 15 cm⁻¹ of zero counts as 15. The modes are the whole cell's, at the lower cutoff. Structures and charges are r²SCAN's. A metal counts as bonded to O and to H within 2.65 and 2.45 Å for In, 2.55 and 2.25 Å for W and 2.5 and 2.25 Å for Zn. A bond to O is broken or made if it passes that by 0.15 Å on both sides. Coordinates are in Å from the O, the vacant site, the H or the middle of two H.", "film's_making": "The film is modelled by 6 cubic and periodic cells of 155 atoms, with no surface and no hydrogen of their own. They're fully oxidised (In at +3, W at +6, Zn at +2), so no cation dopes them, and they have no carriers. A learned potential cooled each from a melt, at 30 K/ps from 1,900 to 700 K, at no pressure. Its cations began mixed at random, and cells so small can't show whether they would separate. r²SCAN relaxed the cells to zero pressure, though a cube keeps a shear stress, mostly of 1 to 2 GPa, and aged them: it put a vacancy (neutral, and +2) or a proton at each O, or a hydride beside each metal atom, relaxed, undid that and relaxed again, and kept forms that were over 0.04 eV lower with no O–O or metal–metal bond. A wider search can still find lower ones. A sputtered or ALD film isn't made so, and its structure may differ.", "known_errors": "A random sample of defects was repeated, across some tens of amorphous oxides of In or Sn with various other cations. At the same structures, 55 r²SCAN barriers differed in VASP by 0.04 eV (root mean square; 5% of their mean). Against the RPA at the same structures, 227 barriers differed by 14% of their mean in r²SCAN, 8% in HSE06, 7% in DD-PBE0 and 18% in HISS (root mean squares). On average r²SCAN's were 7% lower, and HISS's 7% higher. The following tests are of the same methods in amorphous In–Ga–Zn oxides, and not in this film. At 34 sites r²SCAN's search was repeated with twice the effort and another seed. Of their 50 lowest barriers, 37 stayed within 0.05 eV. The rest moved by a median of 24%, and three several-fold, mostly as the defect began in another form. At the full cutoff and with opposite finite differences, 12 hops' r²SCAN prefactors moved by 0.08 of a decade (root mean square; 20%), but the harmonic approximation itself wasn't tested. Converged again in cells eight times as large, in r²SCAN at the lower cutoff, 61 barriers moved by 0.10 eV (root mean square; 12% of their mean), and most where the defect rearranges the film widely. Nine more had saddles whose filled level lay over r²SCAN's conduction edge or within 0.3 eV of it, and at least four of those ionised. Even with their electrons kept at the defect, the nine fell by 25% on average (17% in HSE06 at those structures), and two by over 75%. ", "lab_check": "Nothing that this method gives for defects in this film has been checked against measurements. Against six measured amorphous oxides with Sn or Mg, HSE06's gaps were on average 31% too narrow, and HISS's and DD-PBE0's 12 and 15% off (root mean squares). What follows is of the same method in oxides of In, Ga and Zn alone. We found no measurement of single hops in a film, or of H⁻'s, so only H⁺'s long-range diffusion was tested. For H⁺ in crystalline In₂O₃, HSE06's diffusivity at 450 °C was 6 times the measured one, within our bar of 30 times, but its activation energy was 44% (0.21 eV) too high, which misses our bar of 25%. In amorphous InGaZnO₄, HSE06's diffusivity (a geometric mean of eight cells) was off from four measured ones by a factor of 12 (from the logarithms' root mean square), within the bar of 30, being about 12 times too low at 100 °C and 19 times too high at 400. Its activation energy was 54% (0.44 eV) over the slope through those four, which misses the bar of 25%, and the other methods' were 46 to 68% over. The search was widened after the first comparison, in which HSE06 had a factor of 14 and 61%. The four are from one study, by way of a later paper's figure, of films rich in H whose ratio we took to be 1:1:1, and don't lie on one line: deuterium's slope up to 200 °C is 0.89 eV, and H's from 300 °C is 1.29. In crystalline ZnO, where we set no bar as measured slopes disagree, HSE06's diffusivity at 300 °C was about 85 times two measured ones, which traps may lower. Models of films' anneals and transistors' drift that were built on like calculations have missed their tests against measurements.", "cell": {"atoms": "In30 W10 Zn20 O95", "side_Å": 12.56, "film's_density_g/cm³": 6.67}, "site": "cell 5, site 116, an O that was chosen at random, apart from its cell's others", "charges": [{"charge": "+1", "start": {"hydrogen_is": "a hydroxyl", "hydrogen": [{"nearest_O_Å": 0.973, "next_O_Å": 1.91, "between_those_O_Å": 2.57, "nearest_O's_metals": "Zn at 2.04 Å (4 O), In at 2.16 Å (6 O), In at 2.18 Å (6 O)", "Bader_charge_e": 0.58}]}, "search": "21 relaxations at neighbouring places, 47 NEBs and 57 saddles, after pooling with another search in this cell", "hops": [{"hop": "the proton moves to another O", "saddles_on_the_way": 4, "H_moves_Å": [1.17], "film's_change": {"furthest_move": "O by 1.18 Å", "move_over_0.5_Å": "5 O", "bonds_broken": "1 In–O and 3 Zn–O", "bonds_made": "2 In–O and 2 Zn–O"}, "saddle": {"its_unstable_mode_moves_most": "H", "hydrogen": [{"nearest_O_Å": 1.185, "next_O_Å": 1.26, "between_those_O_Å": 2.42, "nearest_O's_metals": "Zn at 2.06 Å (4 O), Zn at 2.10 Å (4 O), In at 2.11 Å (6 O)", "Bader_charge_e": 0.61}], "atoms_within_3.5_Å_of_the_moving_H_xyz": "H 0.00 0.00 0.00; O -1.11 -0.39 -0.11; O 1.24 0.18 -0.13; In 0.82 1.27 -1.90; Zn -0.75 -1.97 1.22; Zn 1.73 -1.76 0.01; Zn -0.85 -1.56 -1.78; O 0.09 2.67 -0.36; Zn 2.06 1.35 1.19; O 0.43 1.68 2.14; O 0.03 -2.73 -0.52; O 1.16 -1.93 1.92; O 0.67 -0.63 -2.82; In -2.88 0.75 0.04; W -1.20 1.31 2.74; O -2.02 2.34 1.28; O -2.59 0.09 2.27", "imaginary_wavenumber_cm⁻¹": 745}, "end": {"hydrogen_is": "a hydroxyl", "hydrogen": [{"nearest_O_Å": 0.997, "next_O_Å": 1.72, "between_those_O_Å": 2.63, "nearest_O's_metals": "Zn at 1.99 Å (4 O), Zn at 2.08 Å (5 O), In at 2.18 Å (6 O)", "Bader_charge_e": 0.61}]}, "end_over_the_start_eV": {"r²SCAN": 0.17, "HSE06": 0.22, "DD-PBE0": 0.23, "HISS": 0.33, "HSE06, relaxed": 0.22}, "barrier_eV": {"r²SCAN": 0.33, "HSE06": 0.41, "DD-PBE0": 0.42, "HISS": 0.57, "HSE06, relaxed": 0.41}, "barrier's_range_across_methods": {"eV": 0.23, "percent_of_their_mean": 55}, "zero-point_change_eV": -0.15, "other_saddles_that_slow_it": [{"over_r²SCAN's_highest_eV": {"r²SCAN": -0.13, "HSE06": -0.16, "DD-PBE0": -0.17, "HISS": -0.27}, "imaginary_wavenumber_cm⁻¹": 89, "zero-point_change_eV": -0.04, "prefactor_THz": {"100 °C": 7.3, "250 °C": 6.1, "400 °C": 5.7}}], "rates": {"100 °C": {"prefactor_THz": 140.0, "log10_of_the_rate_per_second": {"r²SCAN": 9.5, "HSE06": 8.6, "DD-PBE0": 8.5, "HISS": 6.5, "HSE06, relaxed": 8.6}, "range_in_decades": 3.0, "H's_rate_over_D's": 2.6}, "250 °C": {"prefactor_THz": 44.0, "log10_of_the_rate_per_second": {"r²SCAN": 10.3, "HSE06": 9.7, "DD-PBE0": 9.6, "HISS": 8.2, "HSE06, relaxed": 9.7}, "range_in_decades": 2.1, "H's_rate_over_D's": 2.0}, "400 °C": {"prefactor_THz": 24.0, "log10_of_the_rate_per_second": {"r²SCAN": 10.7, "HSE06": 10.2, "DD-PBE0": 10.2, "HISS": 9.1, "HSE06, relaxed": 10.2}, "range_in_decades": 1.6, "H's_rate_over_D's": 1.8}}, "notes": ["Its rates, and H's over D's (in r²SCAN), count the other saddle given too, while the barrier and the prefactor beside them are those of r²SCAN's highest alone. A height over it is from single points at both saddles, as the search left them, with spin tested only at a narrow gap. Relaxed HSE06 takes HSE06's."]}, {"hop": "the proton moves to another O", "saddles_on_the_way": 2, "H_moves_Å": [1.32], "film's_change": {"furthest_move": "O by 0.97 Å", "move_over_0.5_Å": "2 O and 1 W", "bonds_broken": "1 In–O and 1 Zn–O", "bonds_made": "1 In–O, 1 W–O and 1 Zn–O"}, "saddle": {"its_unstable_mode_moves_most": "H", "hydrogen": [{"nearest_O_Å": 1.217, "next_O_Å": 1.25, "between_those_O_Å": 2.47, "nearest_O's_metals": "W at 1.93 Å (6 O), Zn at 2.03 Å (4 O)", "Bader_charge_e": 0.62}], "atoms_within_3.5_Å_of_the_moving_H_xyz": "H 0.00 0.00 0.00; O 0.36 0.41 1.09; O -0.48 -0.38 -1.09; O -1.97 -0.77 1.18; O 0.50 2.28 -0.76; O 2.32 -0.19 -0.81; Zn -0.40 -2.37 0.85; In -2.45 0.26 -0.71; In 1.01 0.71 -2.28; Zn 2.34 0.78 0.86; W -1.10 0.63 2.32; O -1.94 1.98 0.64; Zn 2.08 -2.12 -0.52; Zn -0.34 -2.04 -2.32; O 1.56 -2.43 1.40; O 0.36 -3.13 -0.91; W -0.98 3.23 -0.76", "imaginary_wavenumber_cm⁻¹": 1013}, "end": {"hydrogen_is": "a hydroxyl", "hydrogen": [{"nearest_O_Å": 0.983, "next_O_Å": 1.9, "between_those_O_Å": 2.87, "nearest_O's_metals": "Zn at 2.00 Å (4 O), W at 2.04 Å (6 O)", "Bader_charge_e": 0.61}]}, "end_over_the_start_eV": {"r²SCAN": 0.3, "HSE06": 0.44, "DD-PBE0": 0.44, "HISS": 0.63, "HSE06, relaxed": 0.44}, "barrier_eV": {"r²SCAN": 0.53, "HSE06": 0.7, "DD-PBE0": 0.71, "HISS": 0.94, "HSE06, relaxed": 0.7}, "barrier's_range_across_methods": {"eV": 0.41, "percent_of_their_mean": 58}, "zero-point_change_eV": -0.2, "rates": {"100 °C": {"prefactor_THz": 2100.0, "log10_of_the_rate_per_second": {"r²SCAN": 8.2, "HSE06": 5.9, "DD-PBE0": 5.7, "HISS": 2.6, "HSE06, relaxed": 5.9}, "range_in_decades": 5.6, "H's_rate_over_D's": 3.4}, "250 °C": {"prefactor_THz": 480.0, "log10_of_the_rate_per_second": {"r²SCAN": 9.6, "HSE06": 7.9, "DD-PBE0": 7.8, "HISS": 5.6, "HSE06, relaxed": 7.9}, "range_in_decades": 4.0, "H's_rate_over_D's": 2.5}, "400 °C": {"prefactor_THz": 220.0, "log10_of_the_rate_per_second": {"r²SCAN": 10.4, "HSE06": 9.1, "DD-PBE0": 9.0, "HISS": 7.3, "HSE06, relaxed": 9.1}, "range_in_decades": 3.1, "H's_rate_over_D's": 2.1}}}, {"hop": "the proton moves to another O", "saddles_on_the_way": 5, "at_the_highest": "H turns on its O", "H_moves_Å": [3.05], "film's_change": {"furthest_move": "O by 0.88 Å", "move_over_0.5_Å": "3 O", "bonds_broken": "2 In–O and 1 Zn–O", "bonds_made": "1 Zn–O"}, "saddle": {"its_unstable_mode_moves_most": "H", "hydrogen": [{"nearest_O_Å": 0.967, "next_O_Å": 2.09, "between_those_O_Å": 2.86, "nearest_O's_metals": "Zn at 2.00 Å (4 O), In at 2.09 Å (6 O)", "Bader_charge_e": 0.54}], "atoms_within_3.5_Å_of_the_moving_H_xyz": "H 0.00 0.00 0.00; O -0.23 -0.85 0.40; O 1.02 1.72 0.61; In 2.08 0.36 -0.78; In -2.05 -0.05 1.05; O -1.63 1.80 -0.17; Zn 0.27 -2.41 -0.74; O 0.39 0.87 -2.39; O 1.81 -1.51 -1.73; O -1.09 1.50 2.31; W -0.32 2.86 0.77; O 2.90 -0.56 0.91; Zn -1.31 1.80 -2.15; O -0.89 -2.22 -2.27; O 1.41 0.77 3.05; O -3.20 -1.35 -0.26", "imaginary_wavenumber_cm⁻¹": 468}, "end": {"hydrogen_is": "a hydroxyl", "hydrogen": [{"nearest_O_Å": 1.007, "next_O_Å": 1.65, "between_those_O_Å": 2.65, "nearest_O's_metals": "Zn at 2.01 Å (5 O), In at 2.23 Å (6 O), In at 2.42 Å (6 O)", "Bader_charge_e": 0.6}]}, "end_over_the_start_eV": {"r²SCAN": 0.25, "HSE06": 0.25, "DD-PBE0": 0.25, "HISS": 0.27, "HSE06, relaxed": 0.25}, "barrier_eV": {"r²SCAN": 0.73, "HSE06": 0.78, "DD-PBE0": 0.78, "HISS": 0.84, "HSE06, relaxed": 0.79}, "barrier's_range_across_methods": {"eV": 0.11, "percent_of_their_mean": 14}, "zero-point_change_eV": -0.05, "rates": {"100 °C": {"prefactor_THz": 77.0, "log10_of_the_rate_per_second": {"r²SCAN": 4.0, "HSE06": 3.4, "DD-PBE0": 3.3, "HISS": 2.5, "HSE06, relaxed": 3.3}, "range_in_decades": 1.5, "H's_rate_over_D's": 1.5}, "250 °C": {"prefactor_THz": 63.0, "log10_of_the_rate_per_second": {"r²SCAN": 6.8, "HSE06": 6.3, "DD-PBE0": 6.3, "HISS": 5.7, "HSE06, relaxed": 6.2}, "range_in_decades": 1.1, "H's_rate_over_D's": 1.4}, "400 °C": {"prefactor_THz": 59.0, "log10_of_the_rate_per_second": {"r²SCAN": 8.3, "HSE06": 7.9, "DD-PBE0": 7.9, "HISS": 7.5, "HSE06, relaxed": 7.9}, "range_in_decades": 0.8, "H's_rate_over_D's": 1.4}}}, {"hop": "the proton moves to another O", "saddles_on_the_way": 3, "H_moves_Å": [2.69], "film's_change": {"furthest_move": "O by 0.98 Å", "move_over_0.5_Å": "3 O", "bonds_broken": "1 In–O and 2 Zn–O", "bonds_made": "1 In–O and 1 Zn–O"}, "saddle": {"its_unstable_mode_moves_most": "H", "hydrogen": [{"nearest_O_Å": 0.98, "next_O_Å": 2.05, "between_those_O_Å": 2.61, "nearest_O's_metals": "W at 1.94 Å (5 O), Zn at 2.05 Å (4 O)", "Bader_charge_e": 0.63}], "atoms_within_3.5_Å_of_the_moving_H_xyz": "H 0.00 0.00 0.00; O 0.26 0.12 0.94; O -0.05 1.72 -1.11; O -1.17 -1.02 -1.40; O 1.81 -0.72 -1.13; Zn 2.24 0.32 0.41; W -1.42 0.10 1.90; O -2.08 1.20 0.48; In 0.36 0.10 -2.54; Zn 1.58 -2.63 -0.79; In -3.02 -0.24 -0.97; O -0.60 -1.34 2.82; Zn 1.40 -1.62 2.47; W -1.49 2.75 -1.05; O -2.76 -1.04 1.50; O 1.13 -3.00 1.12; Zn -0.71 -3.37 0.57", "imaginary_wavenumber_cm⁻¹": 313}, "end": {"hydrogen_is": "a hydroxyl", "hydrogen": [{"nearest_O_Å": 0.991, "next_O_Å": 1.56, "between_those_O_Å": 2.54, "nearest_O's_metals": "W at 1.99 Å (6 O), In at 2.24 Å (6 O)", "Bader_charge_e": 0.63}]}, "end_over_the_start_eV": {"r²SCAN": 0.16, "HSE06": 0.24, "DD-PBE0": 0.25, "HISS": 0.3, "HSE06, relaxed": 0.25}, "barrier_eV": {"r²SCAN": 0.79, "HSE06": 0.87, "DD-PBE0": 0.88, "HISS": 0.97, "HSE06, relaxed": 0.88}, "barrier's_range_across_methods": {"eV": 0.18, "percent_of_their_mean": 20}, "zero-point_change_eV": -0.05, "rates": {"100 °C": {"prefactor_THz": 7.9, "log10_of_the_rate_per_second": {"r²SCAN": 2.2, "HSE06": 1.1, "DD-PBE0": 1.0, "HISS": -0.2, "HSE06, relaxed": 1.0}, "range_in_decades": 2.4, "H's_rate_over_D's": 1.5}, "250 °C": {"prefactor_THz": 6.4, "log10_of_the_rate_per_second": {"r²SCAN": 5.2, "HSE06": 4.4, "DD-PBE0": 4.3, "HISS": 3.5, "HSE06, relaxed": 4.3}, "range_in_decades": 1.7, "H's_rate_over_D's": 1.4}, "400 °C": {"prefactor_THz": 5.8, "log10_of_the_rate_per_second": {"r²SCAN": 6.8, "HSE06": 6.2, "DD-PBE0": 6.2, "HISS": 5.5, "HSE06, relaxed": 6.2}, "range_in_decades": 1.3, "H's_rate_over_D's": 1.4}}}]}, {"charge": "−1", "start": {"hydrogen_is": "H on metal", "hydrogen": [{"nearest_O_Å": 2.609, "its_metals": "In at 1.78 Å (5 O), Zn at 2.08 Å (4 O)", "Bader_charge_e": -0.42}]}, "search": "22 relaxations at neighbouring places, 20 NEBs and 26 saddles", "ionising": "It can give electrons to the conduction band, as it becomes a hydroxyl. In r²SCAN the lowest such way found has its top 1.33 eV over the start. That is only an upper bound, and has no rate, since the band lies well over its true edge at this k-point.", "hops": [{"hop": "H moves among the metals", "saddles_on_the_way": 2, "H_moves_Å": [2.84], "film's_change": {"furthest_move": "O by 2.00 Å", "move_over_0.5_Å": "7 O", "bonds_broken": "3 In–O, 1 W–O and 2 Zn–O", "bonds_made": "1 In–O and 2 Zn–O"}, "saddle": {"its_unstable_mode_moves_most": "O", "hydrogen": [{"nearest_O_Å": 2.236, "its_metals": "In at 1.76 Å (5 O), Zn at 1.83 Å (3 O)", "Bader_charge_e": -0.35}], "moving_O's_metals": "W at 1.76 Å (5 O), In at 2.33 Å (5 O)", "atoms_within_3.5_Å_of_the_moving_O_xyz": "O 0.00 0.00 0.00; W -0.51 1.09 -1.29; In -1.26 -1.90 0.51; H -0.83 -1.89 -1.20; Zn 2.29 -0.67 -1.01; O 1.00 1.11 -2.21; O -0.66 2.60 -0.35; O -1.79 0.03 -2.07; O 2.63 -0.60 0.86; O -1.37 -0.86 2.33; O 1.28 1.02 2.67; O 2.29 2.10 0.48", "imaginary_wavenumber_cm⁻¹": 82}, "end": {"hydrogen_is": "H on metal", "hydrogen": [{"nearest_O_Å": 2.372, "its_metals": "In at 1.75 Å (4 O), In at 2.39 Å (5 O)", "Bader_charge_e": -0.4}]}, "end_over_the_start_eV": {"r²SCAN": 0.65, "HSE06": 0.6, "DD-PBE0": 0.6, "HISS": 0.57}, "barrier_eV": {"r²SCAN": 0.93, "HSE06": 0.89, "DD-PBE0": 0.89, "HISS": 0.87}, "barrier's_range_across_methods": {"eV": 0.06, "percent_of_their_mean": 7}, "zero-point_change_eV": 0.03, "other_saddles_that_slow_it": [{"over_r²SCAN's_highest_eV": {"r²SCAN": -0.1, "HSE06": -0.15, "DD-PBE0": -0.15, "HISS": -0.19}, "imaginary_wavenumber_cm⁻¹": 63, "zero-point_change_eV": 0.04, "prefactor_THz": {"100 °C": 1.8, "250 °C": 2.5, "400 °C": 2.9}}], "rates": {"100 °C": {"prefactor_THz": 4.7, "log10_of_the_rate_per_second": {"r²SCAN": 0.1, "HSE06": 0.7, "DD-PBE0": 0.7, "HISS": 0.9}, "range_in_decades": 0.9, "H's_rate_over_D's": 0.9}, "250 °C": {"prefactor_THz": 6.1, "log10_of_the_rate_per_second": {"r²SCAN": 3.7, "HSE06": 4.2, "DD-PBE0": 4.2, "HISS": 4.4}, "range_in_decades": 0.7, "H's_rate_over_D's": 1.0}, "400 °C": {"prefactor_THz": 6.9, "log10_of_the_rate_per_second": {"r²SCAN": 5.7, "HSE06": 6.1, "DD-PBE0": 6.1, "HISS": 6.3}, "range_in_decades": 0.6, "H's_rate_over_D's": 1.0}}, "notes": ["Its rates, and H's over D's (in r²SCAN), count the other saddle given too, while the barrier and the prefactor beside them are those of r²SCAN's highest alone. A height over it is from single points at both saddles, as the search left them, with spin tested only at a narrow gap."]}, {"hop": "from H on metal to a hydroxyl", "saddles_on_the_way": 1, "H_moves_Å": [2.03], "film's_change": {"furthest_move": "O by 2.05 Å", "move_over_0.5_Å": "7 O", "bonds_broken": "3 In–O, 1 W–O and 2 Zn–O", "bonds_made": "1 In–O and 1 Zn–O"}, "saddle": {"its_unstable_mode_moves_most": "H", "hydrogen": [{"nearest_O_Å": 1.446, "next_O_Å": 2.64, "between_those_O_Å": 3.19, "nearest_O's_metals": "Zn at 2.01 Å (4 O), In at 2.13 Å (6 O), In at 2.14 Å (5 O)", "its_metals": "In at 1.80 Å (4 O)", "Bader_charge_e": 0.0}], "atoms_within_3.5_Å_of_the_moving_H_xyz": "H 0.00 0.00 0.00; O 0.55 -1.33 0.14; In -1.21 1.25 0.46; Zn -0.45 -1.96 -1.48; In 2.04 -0.53 1.45; O -1.47 -0.42 -2.15; O -2.23 -0.62 1.54; In -0.76 -2.17 1.59; O 0.31 2.82 -0.63; Zn -0.08 0.51 -2.95; O 1.76 0.81 -2.35; O 0.98 0.57 2.88; Zn 2.17 2.15 -0.99; O 3.40 -0.31 -0.06", "imaginary_wavenumber_cm⁻¹": 805}, "end": {"hydrogen_is": "a hydroxyl", "hydrogen": [{"nearest_O_Å": 0.998, "next_O_Å": 2.52, "between_those_O_Å": 3.06, "nearest_O's_metals": "Zn at 2.16 Å (4 O), In at 2.22 Å (6 O), In at 2.23 Å (5 O)", "Bader_charge_e": 0.46}], "trapped_electrons": {"of_the_highest_filled_level": "In with 4 O has 21% (and gains 0.72 e)"}}, "end_over_the_start_eV": {"r²SCAN": 0.73, "HSE06": 0.71, "DD-PBE0": 0.76, "HISS": 0.97}, "barrier_eV": {"r²SCAN": 1.18, "HSE06": 1.15, "DD-PBE0": 1.16, "HISS": 1.23}, "barrier's_range_across_methods": {"eV": 0.09, "percent_of_their_mean": 7}, "zero-point_change_eV": -0.03, "rates": {"100 °C": {"prefactor_THz": 68.0, "log10_of_the_rate_per_second": {"r²SCAN": -2.1, "HSE06": -1.7, "DD-PBE0": -1.9, "HISS": -2.8}, "range_in_decades": 1.2, "H's_rate_over_D's": 2.1}, "250 °C": {"prefactor_THz": 49.0, "log10_of_the_rate_per_second": {"r²SCAN": 2.3, "HSE06": 2.6, "DD-PBE0": 2.5, "HISS": 1.8}, "range_in_decades": 0.8, "H's_rate_over_D's": 1.7}, "400 °C": {"prefactor_THz": 42.0, "log10_of_the_rate_per_second": {"r²SCAN": 4.8, "HSE06": 5.0, "DD-PBE0": 4.9, "HISS": 4.4}, "range_in_decades": 0.6, "H's_rate_over_D's": 1.5}}, "notes": ["At the end, in r²SCAN and HSE06, the highest filled level lies over the conduction edge or within 0.3 eV of it, so in a larger cell the band may take its electrons.", "At the end, relaxing in HSE06 led to another structure, with a move of 0.7 Å, so that has no value."]}], "notes": ["At the start, relaxing in HSE06 led to another structure, with a move of 0.8 Å, so that has no value."]}], "note_on_the_runs": "A run of rough relaxations has up to four, with the time of all and the steps of the longest.", "run_times": ["rough r²SCAN relaxations of a search, in our DFT code, 12 runs (156 atoms): 268 to 1,375 s each on 4 vCPUs (AMD EPYC, Intel Xeon).", "rough r²SCAN bands, with their saddles and descents, in our DFT code, 67 runs (156 atoms): 285 to 4,180 s each on 4 vCPUs (AMD EPYC, Intel Xeon).", "r²SCAN saddle search and single point, in our DFT code, 8 runs (156 atoms): 312 to 875 s each on 8 vCPUs (AMD EPYC, AMD EPYC 9755, Intel Xeon).", "a rough r²SCAN saddle and its descents, in our DFT code, 2 runs (156 atoms): 623 to 641 s each on 4 vCPUs (Intel Xeon).", "single points in HSE06, DD-PBE0, HISS, with the search for lower states, in our DFT code, 12 runs (156 atoms): 44 to 106 s each on one H100.", "HSE06 saddle search and single point, in our DFT code, 6 runs (156 atoms): 29 to 58 s each on one H100.", "r²SCAN relaxation and single point, in our DFT code, 6 runs (156 atoms): 271 to 846 s each on 8 vCPUs (AMD EPYC, AMD EPYC 9755, Intel Xeon).", "HSE06 relaxation and single point, in our DFT code, 6 runs (156 atoms): 24 to 52 s each on one H100.", "the whole cell's rough r²SCAN force constants, by finite differences, in our DFT code, 9 runs (156 atoms): 160 to 236 s each on one H100.", "the whole cell's rough r²SCAN force constants, by finite differences, in our DFT code (156 atoms): 7,556 s on 16 vCPUs (Intel Xeon).", "single points in r²SCAN, HSE06, DD-PBE0, HISS, with the search for lower states, in our DFT code, 4 runs (156 atoms): 45 to 63 s each on one H100."]}